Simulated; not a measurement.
{"formula": "CdZnS2", "space_group": "Pmc2_1", "property": "point defect", "of": {"defect": "V on Zn's site"}, "method": {"name": "r²SCAN supercell at one k-point, searched from several starting structures in PBEsol, corrected for its size, and set against HSE06's band edges", "program": "VASP 6.6.1, with our DFT code for the band edges and the permittivity, and pydefect 0.10.1 for the correction", "known_error": "Twenty-nine levels of Ti to Cu, nearly all in tetrahedral semiconductors, were 0.2 eV from measured ones on average, but both in gaps of over 3.5 eV were 0.8 too high; formation energies were 0.5 eV off for Schottky and Frenkel pairs, nearly all in halides, and a like calculation of neutral oxygen vacancies was 0.8 eV off."}, "notes": ["Charges from +3 to −1 were calculated, in a supercell of 48 atoms whose images lie 9.5 Å apart. There, at one mean-value k-point, away from Γ, VASP relaxed 26 defect structures with PBEsol, and then, with r²SCAN, the best at each charge that the defect held. A relaxation stops, often at its first step in the second functional, once it is predicted to gain under 4 meV more in the first or 8 meV in the second, and that gain is counted. One that runs out of steps may have up to 50 meV left. The size correction (after Kumagai and Oba) uses a static permittivity of 8.6 to 9.1 by axis.", "The remaining notes are on the crystal's structure and ground state.", "The gap in r²SCAN is typically 20 to 30% too narrow, by our tests."], "caution": "Some of these results are doubtful; see the notes after them.", "structure": {"cell": {"a": 3.951, "b": 6.937, "c": 6.516}, "sites": [["Cd", "2a", 0, 0.1718, 0], ["Zn", "2b", 0.5, 0.338, 0.4961], ["S", "2a", 0, 0.1803, 0.3903], ["S", "2b", 0.5, 0.3533, 0.8548]], "relaxed_in": "r²SCAN", "starting_structure": "a calculated one from the Alexandria database"}, "values": {"host_band_gap_eV": 2.62, "stable_charges": [2, 1, 0], "transition_levels": [{"charges": "+2/+1", "above_valence_band_eV": 0.21, "below_conduction_band_eV": 2.41}, {"charges": "+1/0", "above_valence_band_eV": 1.91, "below_conduction_band_eV": 0.71}], "formation_energy_with_fermi_level_at_valence_band_top_eV": {"+3": -0.66, "+2": -0.94, "+1": -0.73, "0": 1.18, "-1": 4.68}, "formation_energy_with_fermi_level_in_mid_gap_eV": 0.58, "growth_for_these_energies": {"favours_the_defect": "most", "chemical_potentials_from_elements_at_0_K_eV": {"V": -1.02, "Zn": -0.34}, "in_equilibrium_with": ["the phases into which the crystal would decompose, in its place", "solid ZnS from the Materials Project", "solid VS from the Materials Project"]}, "unpaired_electrons": {"+2": 1, "+1": 2, "0": 3}, "capture_of_a_carrier": {"charge_before": 0, "captures": "hole", "zero_phonon_line_eV": 1.91, "relaxation_energy_eV": 0.48, "mean_phonon_energy_meV": 33, "huang_rhys_factor": 14.5, "classical_barrier_to_nonradiative_capture_eV": 1.06, "emission_peak_if_radiative_eV": 1.43, "emission_width_at_300_K_eV": 0.4}}, "ground_state": {"method": "r²SCAN", "program": "our DFT code", "energy_above_hull_meV_per_atom": 13, "magnetic_order": "none"}, "notes_on_the_results": {"notes": ["Aligned by the mean electrostatic potential, HSE06's valence-band top lies 0.42 eV below r²SCAN's, and its conduction-band bottom 0.20 eV above r²SCAN's, whose gap is 2.00 eV with the supercell's settings. Unless it is said below, a deep level stays put while those edges move, so its depth changes by that edge's shift.", "At a charge of +2, with one unpaired electron and 83% of the atoms' spin on one V, it has 4 S at 2.26 Å, where Zn had 4 S at 2.33 to 2.36 Å. At a charge of +1, with two unpaired electrons and 91% of the atoms' spin on one V, it has 4 S at 2.34 Å, where Zn had 4 S at 2.33 to 2.36 Å. At a charge of 0, with three unpaired electrons and 93% of the atoms' spin on one V, it has 4 S at 2.42 Å, where Zn had 4 S at 2.33 to 2.36 Å.", "These energies put the crystal 13 meV per atom above its competing phases of other formulas, which is within the functional's error, so it is taken as level with them, which narrows the chemical potentials' range or fixes them.", "At a charge of 0 the defect can capture a hole from the valence-band top, which frees 1.91 eV. The atoms then move, by 2.8 amu^½ Å in mass-weighted distance, and give 0.48 eV to phonons, so the emission peaks at 1.43 eV. Of that relaxation, 0.14 eV is the correction for the cell's size, mostly for the ions' polarisation beyond it. The motion and its forces are only those within the cell. By the forces that set off that motion, the phonons' mean energy is 33 meV, and so the Huang–Rhys factor is 15. That makes the band 0.30 eV wide at half its height in the cold, and 0.40 eV at 300 K. The two states' parabolas cross 1.1 eV up, which is the classical barrier to capture without light. Any error in HSE06's gap passes into these energies. Stiff modes rule the phonons' mean energy, so the Huang–Rhys factor is a lower bound. This isn't the light of a transition within V's own d or f shells, which wasn't calculated. In our tests in GaN, this method's emission peaks were 0.15 to 0.9 eV too low.", "Where V has a partly filled d or f shell, its levels are less sure, since r²SCAN misplaces such a shell. That near the valence-band top, and at so high a charge, (+2/+1) may not lie in the gap at all, given the error of the correction for the cell's size.", "With the Fermi level less than 0.73 eV above the valence-band top its energy is below zero, so it would form until it had pushed the Fermi level back.", "At a charge of +3 and −1, where it isn't stable, the last carriers may be the band's own, which only so small a cell holds near the defect. The size correction reaches 1.7 eV, so the energy at a charge of +3 is less sure. The level (+2/+1) lies inside r²SCAN's own valence band, and would leave the gap if it moved with that edge to HSE06's. Only the nearest neighbours are listed, so longer bonds may be left out. HSE06 often makes so wide a gap too narrow, by a few tenths of an eV or, in the widest, by over 2 eV, so levels may lie further from one edge or both than is given, and one just inside the true gap may be missed. The edges' error also passes into the formation energies of charged states, and of those with a shallow or localised carrier.", "Another form of this crystal is 5 meV per atom lower, so this one may be unstable to a distortion that this supercell can't hold."]}, "run_times": {"this_property": ["Our DFT code, r²SCAN single point (8 atoms, 54 k-points): 10 s on 4 vCPUs (AMD EPYC).", "Our DFT code, HSE06 single point (8 atoms, 54 k-points): 39 s on 16 vCPUs (AMD EPYC).", "Our DFT code, r²SCAN single point with band energies (8 atoms, 108 k-points, bands at 4 k-points): 12 s on 4 vCPUs (AMD EPYC).", "Our DFT code, r²SCAN DFPT Γ-point phonons, permittivity and Born charges with their ground state (8 atoms, 90 k-points, further k-points of its own for the field's response): 36 s on 16 vCPUs (AMD EPYC).", "pydefect, finite-size charge corrections, 28 runs: 2 to 3 s each on 4 vCPUs (Intel Xeon), summing to 57 s.", "Its runs, timed or not, include those on the perfect crystal, and any on an element, but not those behind its hull of competing phases."]}}